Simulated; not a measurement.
{"series": "C on O's site in different crystals, at a charge of −2, as a scatterer of heat", "what_changes": "the host, in order of its own conductivity", "about": "These values are gathered from the members' own records, and the series may have further members that aren't given here. A pair of members is compared in the methods that have both. The methods disagree on it if two put it in opposite orders, each by more than any stated margin, and it's otherwise too close to tell if one is within that margin. Signs are counted likewise. A percentage is null where the mean size is within the margin. Agreement between methods doesn't show that they're right.", "quantities": [{"quantity": "the thermal resistivity that 1e20 defects per cm³ add at 300 K, in m K/kW", "methods_and_checks": ["Each value is from VASP's force constants in that method, our T-matrix for one defect, and phono3py's Boltzmann equation, with our own sum over the three lowest branches. HSE06 and PBEsol take part of their force constants from r²SCAN, so the three aren't independent. Scattering by free carriers is left out, and for dopants that give them the measured added resistivity is typically four times r²SCAN's. For other impurities r²SCAN's is typically off by a factor of 1.6, either way. Both missed our pass mark of 1.5. Defects nearly always lower the conductivity, so the tally of signs says little here."], "members": [{"member": "monoclinic ZrO2", "note": "It's at 4e (0.4302, 0.1654, 0.6567).", "r²SCAN": 11.8, "HSE06": 14.6, "PBEsol": 12.9}, {"member": "monoclinic HfO2", "note": "It's at 4e (0.4295, 0.1655, 0.6568).", "r²SCAN": 13.2, "HSE06": 14.8, "PBEsol": 15.2}, {"member": "Al2O3", "r²SCAN": 4.16, "HSE06": 4.27, "PBEsol": 4.38}, {"member": "MgO", "r²SCAN": 3.63, "HSE06": 3.79, "PBEsol": 4.18}], "agreement": {"all methods": {"on_each_member's_sign": {"agree": 4, "disagree": 0}, "on_each_pair's_order": {"agree": 6, "disagree": 0}}, "HSE06 against r²SCAN": {"on_each_member's_sign": {"agree": 4, "disagree": 0}, "on_each_pair's_order": {"agree": 6, "disagree": 0}, "mean_difference": 1.17, "mean_absolute_difference_as_percent_of_the_mean_size": 14.2, "mean_absolute_difference_in_changes_between_members_as_percent_of_their_mean_size": 26.2}, "PBEsol against r²SCAN": {"on_each_member's_sign": {"agree": 4, "disagree": 0}, "on_each_pair's_order": {"agree": 6, "disagree": 0}, "mean_difference": 0.967, "mean_absolute_difference_as_percent_of_the_mean_size": 11.8, "mean_absolute_difference_in_changes_between_members_as_percent_of_their_mean_size": 16.2}}}, {"quantity": "the fall in the conductivity, as a mean over directions, at 300 K with 1e20 defects per cm³, in per cent", "methods_and_checks": ["Each value is from VASP's force constants in that method, our T-matrix for one defect, and phono3py's Boltzmann equation, with our own sum over the three lowest branches. HSE06 and PBEsol take part of their force constants from r²SCAN, so the three aren't independent. Scattering by free carriers is left out, and for dopants that give them the measured added resistivity is typically four times r²SCAN's. For other impurities r²SCAN's is typically off by a factor of 1.6, either way. Both missed our pass mark of 1.5. Defects nearly always lower the conductivity, so the tally of signs says little here."], "members": [{"member": "monoclinic ZrO2", "note": "It's at 4e (0.4302, 0.1654, 0.6567).", "r²SCAN": 11.4, "HSE06": 13.5, "PBEsol": 12.3}, {"member": "monoclinic HfO2", "note": "It's at 4e (0.4295, 0.1655, 0.6568).", "r²SCAN": 14.8, "HSE06": 16.1, "PBEsol": 16.7}, {"member": "Al2O3", "r²SCAN": 13.9, "HSE06": 13.5, "PBEsol": 13.6}, {"member": "MgO", "r²SCAN": 15.4, "HSE06": 16.2, "PBEsol": 17.4}], "agreement": {"margin": 1.0, "all methods": {"on_each_member's_sign": {"agree": 4, "disagree": 0}, "on_each_pair's_order": {"agree": 3, "disagree": 0, "too_close_to_tell": 3}}, "HSE06 against r²SCAN": {"on_each_member's_sign": {"agree": 4, "disagree": 0}, "on_each_pair's_order": {"agree": 3, "disagree": 0, "too_close_to_tell": 3}, "mean_difference": 0.95, "mean_absolute_difference_as_percent_of_the_mean_size": 8.3, "mean_absolute_difference_in_changes_between_members_as_percent_of_their_mean_size": 62.0}, "PBEsol against r²SCAN": {"on_each_member's_sign": {"agree": 4, "disagree": 0}, "on_each_pair's_order": {"agree": 4, "disagree": 0, "too_close_to_tell": 2}, "mean_difference": 1.12, "mean_absolute_difference_as_percent_of_the_mean_size": 9.2, "mean_absolute_difference_in_changes_between_members_as_percent_of_their_mean_size": 61.2}}}, {"quantity": "the guest's mean stiffness against being moved alone, as a change in per cent from that of the atom that it replaces", "methods_and_checks": ["Each value is from VASP's force constants in that method, our T-matrix for one defect, and phono3py's Boltzmann equation, with our own sum over the three lowest branches. HSE06 and PBEsol take part of their force constants from r²SCAN, so the three aren't independent. Scattering by free carriers is left out, and for dopants that give them the measured added resistivity is typically four times r²SCAN's. For other impurities r²SCAN's is typically off by a factor of 1.6, either way. Both missed our pass mark of 1.5."], "members": [{"member": "monoclinic ZrO2", "note": "It's at 4e (0.4302, 0.1654, 0.6567).", "r²SCAN": 43.0, "HSE06": 45.0, "PBEsol": 38.0}, {"member": "monoclinic HfO2", "note": "It's at 4e (0.4295, 0.1655, 0.6568).", "r²SCAN": 43.0, "HSE06": 44.0, "PBEsol": 37.0}, {"member": "Al2O3", "r²SCAN": 70.0, "HSE06": 71.0, "PBEsol": 71.0}, {"member": "MgO", "r²SCAN": 81.0, "HSE06": 81.0, "PBEsol": 82.0}], "agreement": {"margin": 2.0, "all methods": {"on_each_member's_sign": {"agree": 4, "disagree": 0}, "on_each_pair's_order": {"agree": 5, "disagree": 0, "too_close_to_tell": 1}}, "HSE06 against r²SCAN": {"on_each_member's_sign": {"agree": 4, "disagree": 0}, "on_each_pair's_order": {"agree": 5, "disagree": 0, "too_close_to_tell": 1}, "mean_difference": 1.0, "mean_absolute_difference_as_percent_of_the_mean_size": 1.7, "mean_absolute_difference_in_changes_between_members_as_percent_of_their_mean_size": 4.3}, "PBEsol against r²SCAN": {"on_each_member's_sign": {"agree": 4, "disagree": 0}, "on_each_pair's_order": {"agree": 5, "disagree": 0, "too_close_to_tell": 1}, "mean_difference": -2.25, "mean_absolute_difference_as_percent_of_the_mean_size": 5.5, "mean_absolute_difference_in_changes_between_members_as_percent_of_their_mean_size": 19.1}}}]}